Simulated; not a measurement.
{"formula": "TlCuPS3", "space_group": "P2_1/c", "property": "effective masses", "method": {"name": "r²SCAN without spin–orbit coupling or phonons, as the bare bands' conductivity masses, averaged over each edge's carriers at 300 K", "program": "The DFT code and BoltzTraP2 26.3.1"}, "notes": ["A carrier's mass is the harmonic mean over directions.", "The distance to the next band is the least at one k-point, among the states within 0.1 eV of the edge.", "Spin–orbit coupling on its heavy atoms can change the masses markedly.", "Coordinates of k are in the reciprocal axes of the conventional cell.", "The remaining notes are on the crystal's structure and ground state.", "r²SCAN puts Cu's and Ag's filled d levels too high, so such a compound's gap is typically 0.6 to 1.1 eV too narrow, and can close.", "With spin–orbit coupling a gap in r²SCAN is usually too narrow, so it needn't be nearer the real one than the gap without."], "caution": "Some of these results are doubtful; see the notes after them.", "values": {"electron_mass_mₑ": 0.66, "electron_masses_by_direction_mₑ": {"at 20° from the normal to the bc plane": 0.47, "at 20° from c": 0.82, "along b": 0.85}, "electron_density_of_states_mass_mₑ": 0.97, "effective_density_of_conduction_states_at_300_K_per_cm3": 2.4e+19, "conduction_bottom_at": "Γ", "distance_to_the_next_conduction_band_eV": 0.0, "hole_mass_mₑ": 4.9, "hole_masses_by_direction_mₑ": {"at 6° from c": 3.8, "along b": 4.5, "at 6° from the normal to the bc plane": 8.0}, "hole_density_of_states_mass_mₑ": 9.3, "effective_density_of_valence_states_at_300_K_per_cm3": 7.2e+20, "valence_top_at": "near k = (0.38, 0.04, −0.75)", "distance_to_the_next_valence_band_eV": 0.0}, "structure": {"cell": {"a": 7.498, "b": 8.754, "c": 11.095, "beta": 130.9}, "sites": [["Tl", "4e", 0.1913, 0.0235, 0.2592], ["Cu", "4e", 0.4163, 0.1663, 0.7392], ["P", "4e", 0.4253, 0.606, 0.4259], ["S", "4e", 0.1887, 0.5299, 0.199], ["S", "4e", 0.282, 0.7244, 0.5038], ["S", "4e", 0.29, 0.222, 0.018]], "relaxed_in": "r²SCAN", "starting_structure": "a calculated one from the Materials Project"}, "ground_state": {"method": "r²SCAN", "program": "dft", "energy_above_hull_meV_per_atom": 0, "magnetic_order": "none"}, "notes_on_the_results": {"notes": ["HSE06 puts the valence top near k = (0.33, 0, 0), so the holes' masses may differ from these."], "on_the_method": {"known_error": "We have no test on bands as narrow as its holes', whose masses depend strongly on the functional, and whose real carriers often hop as small polarons."}}, "run_times": {"this_property": ["r²SCAN single point with band energies, 6 runs (24 atoms, 3×3×3 k-mesh): from 20 s (bands at 38 k-points) to 45 s (bands at 320 k-points) on 16 vCPUs (AMD EPYC), summing to 3.8 min.", "r²SCAN single point with band energies (24 atoms, 3×3×3 k-mesh, bands at 1 k-point): 22 s on 4 vCPUs (AMD EPYC).", "BoltzTraP2, band interpolation and Boltzmann transport (24 atoms, 12 bands, 651 irreducible k-points): 24 s on 4 vCPUs (AMD EPYC).", "Together these used 64 vCPU-minutes."]}}